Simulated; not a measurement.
{"property": "how strain changes a hop's barrier", "host": "fcc Cu", "formula": "Cu", "defect": "Ti on a site of Cu paired with a vacancy of Cu", "symbol": "Ti_Cu–v_Cu", "method": "Plane-wave PAW DFT, in a supercell of 108 sites with 4×4×4 k-points, Methfessel–Paxton smearing of 0.2 eV and the defect's own symmetry, at 0 K and without vibrations, dispersion or spin–orbit coupling. The starts are the lowest form and the highest saddle of the lowest path for long-range travel that a search with elastic bands had found in r²SCAN, without strain and with an older build. That path keeps the vacancy within 3.6 Å of the guest. PBEsol relaxed the atoms to 0.005 eV/Å without strain, and to 0.01 at each strain of the series. The saddle, to twice those forces, came from a minimum-mode search on 2×2×2 k-points that tested its curvature and order once but not its ends, and was mostly followed by relaxations across that mode and our own Newton steps along it. r²SCAN and RPBE each moved the atoms again, without strain. Each method has its own lattice and elastic constants, and its cutoff's middle is 390 eV in PBEsol, 450 eV in r²SCAN and 390 eV in RPBE. Each relaxed cell was searched for lower electronic states of that symmetry. A strained one starts from the unstrained structure and magnetic order, so another form may come lower under strain. Dipoles come from the stress less the perfect supercell's, averaged over the defect's own symmetry.", "known_error": "This kind missed its check against measurements. The main methods missed five measured migration volumes, all small and four of them in metals, by 93% of their mean size on average, and one in its sign. PBEsol came within 15% on average of ten activation volumes of diffusion in Cu, Ag, Au and Al, but those are mostly the vacancy's formation. Five interstitials' anisotropies at rest in bcc metals came within 4% on average, though four were measured only as one range. No compound or saddle's anisotropy was checked. The k-mesh suits the barrier and the migration volume, in which its error mostly cancels, but is coarse for each state's own relaxation volume and dipole. ", "definitions": "Strain and stress are positive in tension. The conventional cell's a lies along x and its b in the plane of x and y, and tensors are listed as xx, yy, zz, yz, xz and xy. The elastic dipole is minus the formation energy's slope in the strain, with the atoms' chemical potentials fixed. The relaxation volume is that energy's slope in the pressure, where 1 Å³ is 6.24 meV/GPa. It's the crystal's change of volume at a fixed number of sites. An atom's listed neighbours are only its nearest, and may leave out bonds that are over about a tenth longer. So these volumes and the series leave out the new site that a vacancy's atom may take elsewhere, which its formation volume and enthalpy would include. The barrier is the saddle's energy over the lowest form's, which needn't lie beside it, and leaves out the defect's formation. The migration dipole is the saddle's less the mean over the lowest form's orientations, and a positive migration volume means that pressure raises the barrier. Under biaxial strain the crystal is a film on the named plane with a free face, and under uniaxial stress a bar along the named direction with free sides, both by linear elasticity. Slopes are for the printed orientation under each equivalent plane or direction. The series takes at each sign the one that lowers the energy most, as if the defect could turn, and does so for the form and the saddle separately, so it gives the easiest copy of this hop, which needn't be enough for long-range travel. The barrier's slopes hold only while a strain splits the lowest form's orientations by less than kT.", "notes": ["Another form lay within 0.15 eV of the lowest, and could fall below it under strain."], "host_crystal": {"space_group": "Fm-3m", "a_b_c_Å": {"PBEsol": [3.563, 3.563, 3.563], "r²SCAN": [3.576, 3.576, 3.576], "RPBE": [3.673, 3.673, 3.673]}, "volume_per_atom_Å3": {"PBEsol": 11.31, "r²SCAN": 11.43, "RPBE": 12.39}, "bulk_modulus_GPa": {"PBEsol": 168, "r²SCAN": 163, "RPBE": 124}, "elastic_constants_in_PBEsol_GPa": {"C11": 210, "C12": 148, "C44": 93}}, "lowest_form": {"structure_in_PBEsol": {"point_group_within_0.04_Å": "mm2", "in_words": "One Ti has 11 Cu at 2.51 to 2.66 Å, and lies 0.17 Å from a site of Cu, which in the perfect crystal has 12 neighbours at a mean 2.52 Å. A site of Cu, which in the perfect crystal has 12 neighbours at a mean 2.52 Å, is empty, with 1 Ti at 2.35 Å and 11 Cu at 2.45 to 2.56 Å from its middle.", "nearest_atoms_Å": ["Ti -0.83 -0.83 0.00", "Cu -0.91 2.55 0.00", "Cu 2.55 -0.91 0.00", "Cu 2.58 2.58 0.00", "Cu 0.83 2.59 1.77", "Cu 2.59 0.83 1.77", "Cu 0.83 2.59 -1.77", "Cu 2.59 0.83 -1.77", "Cu 0.87 -0.94 1.85", "Cu -0.94 0.87 1.85", "Cu 0.87 -0.94 -1.85", "Cu -0.94 0.87 -1.85", "Cu -2.74 0.86 0.00", "Cu 0.86 -2.74 0.00", "Cu -2.73 -0.94 1.79", "Cu -0.94 -2.73 1.79", "Cu -2.73 -0.94 -1.79", "Cu -0.94 -2.73 -1.79", "Cu -2.71 -2.71 0.00"]}, "Bader_charges_and_volumes_in_PBEsol": "Ti +1.28 e and 10.4 Å³", "elastic_dipole_eV": {"PBEsol": [-0.6, -0.6, 1.8, 0.0, 0.0, -1.2], "r²SCAN": [-0.3, -0.3, 2.0, 0.0, 0.0, -1.3], "RPBE": [-0.5, -0.5, 1.6, 0.0, 0.0, -1.1]}, "relaxation_volume_Å3": {"PBEsol": 0.2, "r²SCAN": 0.5, "RPBE": 0.3}}, "saddle": {"structure_in_PBEsol": {"point_group_within_0.04_Å": "m", "in_words": "One Ti has 12 Cu at 2.52 to 2.68 Å, and lies 0.15 Å from a site of Cu, which in the perfect crystal has 12 neighbours at a mean 2.52 Å. One Cu lies between the sites, with 4 Cu at 2.33 to 2.35 Å. A site of Cu, which in the perfect crystal has 12 neighbours at a mean 2.52 Å, is empty, with 1 Ti at 2.38 Å and 10 Cu at 2.41 to 2.66 Å from its middle. A site of Cu, which in the perfect crystal has 12 neighbours at a mean 2.52 Å, is empty, with 11 Cu at 2.39 to 2.65 Å from its middle.", "nearest_atoms_Å": ["Ti -1.92 -0.61 0.00", "Cu 0.62 0.24 0.00", "Cu 1.58 1.10 1.94", "Cu 1.58 1.10 -1.94", "Cu -0.24 -0.73 1.96", "Cu -0.24 -0.73 -1.96", "Cu -0.15 -2.40 0.00", "Cu 1.49 2.76 0.00", "Cu -1.98 2.79 0.00", "Cu 3.24 1.03 0.00", "Cu 3.29 -2.45 0.00", "Cu -0.23 2.81 1.78", "Cu 3.29 -0.70 1.78", "Cu -0.23 2.81 -1.78", "Cu 3.29 -0.70 -1.78", "Cu 1.54 -2.46 1.79", "Cu 1.54 -2.46 -1.79", "Cu -2.01 1.10 1.85", "Cu -2.01 1.10 -1.85", "Cu -3.81 1.10 0.00"]}, "Bader_charges_and_volumes_in_PBEsol": "Ti +1.28 e and 10.1 Å³; Cu -0.02 e and 13.6 Å³", "elastic_dipole_eV": {"PBEsol": [0.7, -1.0, 6.6, 0.0, 0.0, -0.5], "r²SCAN": [1.3, -0.5, 6.8, 0.0, 0.0, -0.7], "RPBE": [0.6, -0.8, 5.8, 0.0, 0.0, -0.5]}, "relaxation_volume_Å3": {"PBEsol": 2.0, "r²SCAN": 2.5, "RPBE": 2.4}}, "hop": {"largest_moves_between_its_ends": "Cu by (-1.7, 1.8, 0.0) Å", "barrier_eV": {"PBEsol": 0.73, "r²SCAN": 0.72, "RPBE": 0.59}, "migration_dipole_eV": {"PBEsol": [0.6, -1.2, 6.4, 0.0, 0.0, -0.5], "r²SCAN": [0.8, -1.0, 6.3, 0.0, 0.0, -0.7], "RPBE": [0.4, -1.0, 5.6, 0.0, 0.0, -0.5]}, "migration_volume_Å3": {"PBEsol": 1.8, "r²SCAN": 2.0, "RPBE": 2.2}, "slopes_of_the_barrier": {"meV_per_%_of_biaxial_strain": {"(1 1 1), (1 1 -1)": {"PBEsol": -30, "r²SCAN": -34, "RPBE": -28}, "(1 -1 -1), (1 -1 1)": {"PBEsol": -19, "r²SCAN": -19, "RPBE": -16}}, "meV_per_%_of_strain_under_uniaxial_stress": {"[1 0 0]": {"PBEsol": 16, "r²SCAN": 14, "RPBE": 15}, "[0 1 0]": {"PBEsol": 41, "r²SCAN": 40, "RPBE": 34}, "[0 0 1]": {"PBEsol": -67, "r²SCAN": -64, "RPBE": -58}}}, "classical_rates_with_an_assumed_prefactor_of_1e13_per_s": {"at_400_°C": {"log10_of_hops_per_s": {"PBEsol": 7.5, "r²SCAN": 7.6, "RPBE": 8.6}, "factor_at_1_GPa_of_pressure": {"PBEsol": 0.82, "r²SCAN": 0.81, "RPBE": 0.79}, "range_of_the_methods_in_decades": 1.0}}}, "agreement_of_the_methods": "Each of the defect's volumes and slopes has 3 methods. Of the 7 that aren't close to zero, they agree on every sign, and their range is a median 15% of the largest size.", "series_in_PBEsol": {"hydrostatic_pressure": {"volume_change_%": [-1.5, 0.0, 1.5], "pressure_GPa": [2.62, 0.0, -2.42], "lowest_form": {"mean_distance_from_Ti_to_its_11_nearest_Cu_Å": [2.557, 2.57, 2.583], "mean_distance_from_an_empty_site_of_Cu_to_its_neighbours_Å": [2.483, 2.497, 2.512]}, "saddle": {"mean_distance_from_Ti_to_its_12_nearest_Cu_Å": [2.571, 2.584, 2.597], "mean_distance_from_an_empty_site_of_Cu_to_its_neighbours_less_any_that_has_left_its_site_Å": [2.523, 2.537, 2.551]}, "barrier_eV": [0.761, 0.732, 0.703]}, "biaxial_strain_on_(1 1 1)_unless_another_is_named": {"strain_%": [-2.0, -1.0, 0.0, 1.0, 2.0], "stress_GPa": [-7.39, -3.45, 0.0, 3.0, 5.59], "volume_change_per_unit_strain": 1.28, "lowest_form": {"plane": ["(1 -1 -1)", "(1 -1 -1)", null, "(1 1 1)", "(1 1 1)"], "mean_distance_from_Ti_to_its_11_nearest_Cu_Å": [2.553, 2.561, 2.57, 2.583, 2.597], "mean_distance_from_an_empty_site_of_Cu_to_its_neighbours_Å": [2.472, 2.484, 2.497, 2.511, 2.525]}, "saddle": {"plane": ["(1 -1 -1)", "(1 -1 -1)", null, "(1 1 1)", "(1 1 1)"], "mean_distance_from_Ti_to_its_12_nearest_Cu_Å": [2.563, 2.574, 2.584, 2.596, 2.608], "mean_distance_from_an_empty_site_of_Cu_to_its_neighbours_less_any_that_has_left_its_site_Å": [2.511, 2.524, 2.537, 2.549, 2.56]}, "barrier_eV": [0.783, 0.762, 0.732, 0.716, 0.7]}, "uniaxial_stress_along_[1 0 0]_unless_another_is_named": {"strain_%": [-1.0, 0.0, 1.0], "stress_GPa": [-0.84, 0.0, 0.92], "volume_change_per_unit_strain": 0.17, "lowest_form": {"direction": ["[1 0 0]", null, "[0 0 1]"], "mean_distance_from_Ti_to_its_11_nearest_Cu_Å": [2.57, 2.57, 2.575], "mean_distance_from_an_empty_site_of_Cu_to_its_neighbours_Å": [2.495, 2.497, 2.498]}, "saddle": {"direction": ["[0 1 0]", null, "[0 0 1]"], "mean_distance_from_Ti_to_its_12_nearest_Cu_Å": [2.585, 2.584, 2.586], "mean_distance_from_an_empty_site_of_Cu_to_its_neighbours_less_any_that_has_left_its_site_Å": [2.534, 2.537, 2.538]}, "barrier_eV": [0.701, 0.732, 0.688]}}, "run_times": ["PBEsol relaxation and search for lower states of the perfect supercell, in the DFT code (108 atoms): 77 s on 16 vCPUs (AMD EPYC).", "PBEsol relaxation and search for lower states, in the DFT code (107 atoms): 595 s on 16 vCPUs (AMD EPYC).", "PBEsol relaxations and searches for lower states under strain of the perfect supercell, in the DFT code, 6 runs (108 atoms): 120 to 403 s each on 16 vCPUs (AMD EPYC).", "PBEsol relaxations and searches for lower states under strain, in the DFT code, 2 runs (107 atoms): 867 to 1,690 s each on 16 vCPUs (AMD EPYC).", "PBEsol relaxations and searches for lower states under strain, in the DFT code, in which at least one calculation stopped for want of memory (107 atoms): 2,182 s on 16 vCPUs (AMD EPYC).", "PBEsol relaxations and searches for lower states under strain, in the DFT code (107 atoms): 1,409 s on 32 vCPUs (AMD EPYC).", "PBEsol saddle search, in the DFT code (107 atoms): 540 s on 16 vCPUs (AMD EPYC).", "PBEsol saddle search and search for lower states, in the DFT code (107 atoms): 638 s on 16 vCPUs (AMD EPYC).", "PBEsol saddle searches and searches for lower states under strain, in the DFT code, 2 runs (107 atoms): 1,140 to 1,298 s each on 16 vCPUs (AMD EPYC).", "PBEsol saddle searches and searches for lower states under strain, in the DFT code, in which at least one calculation stopped for want of memory (107 atoms): 343 s on 16 vCPUs (AMD EPYC).", "PBEsol saddle searches and searches for lower states under strain, in the DFT code (107 atoms): 1,640 s on 32 vCPUs (AMD EPYC).", "r²SCAN relaxation and search for lower states of the perfect supercell, in the DFT code (108 atoms): 148 s on 16 vCPUs (AMD EPYC).", "r²SCAN relaxation and search for lower states, in the DFT code (107 atoms): 741 s on 16 vCPUs (AMD EPYC).", "r²SCAN saddle search and search for lower states, in the DFT code (107 atoms): 1,152 s on 16 vCPUs (AMD EPYC).", "RPBE relaxation and search for lower states of the perfect supercell, in the DFT code (108 atoms): 75 s on 16 vCPUs (AMD EPYC).", "RPBE relaxation and search for lower states, in the DFT code (107 atoms): 603 s on 16 vCPUs (AMD EPYC).", "RPBE saddle search and search for lower states, in the DFT code (107 atoms): 618 s on 16 vCPUs (AMD EPYC)."]}